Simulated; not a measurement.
{"formula": "CaAl2Si2", "space_group": "P6_3/mmc", "property": "orbital make-up of the electronic states", "method": {"name": "r²SCAN, with Löwdin's projections of the states", "program": "our DFT code", "known_error": "In our tests on 61 crystals, our DFT code and VASP agreed within 0.05 eV on a centre and 1 point on a share nine times in ten, but another choice of orbitals often changes a share by 10 to 60% of itself, and typically moves a centre by 0.1 eV, or by 0.3 for an early metal's d and 0.7 for a metal's p."}, "notes": ["Our DFT code projects the states on free atoms' orbitals, made orthogonal by Löwdin's method, and our own script averages over energy, so counts and shares are approximate.", "A shell's centre is the mean energy of the middle 80% of its filled states, over all its element's atoms, and its marks are the means around their 10% and 90% points. Its count includes its share of the bonds, so a formally empty shell has one too.", "Energies are from the Fermi level, and states are counted down to −17 eV. A shell may have gaps between its marks, so its centre is a mean and needn't be a level. Weight in a distant band can pull a mark far out, and the centre too.", "Densities of states are of both spins, and are converged to about 5%, except beside narrow peaks and in dips. Those at the Fermi level are averaged over about 0.1 eV, so beside a steep edge they take in its tail.", "The rest of the states lies in shells that aren't named, such as most elements' outer s, or in no orbital, as between the atoms. Most metals' empty p shells aren't projected on, so their neighbours' counts and shares take in part of that weight.", "The empty d shell of Ca is projected on for the shares, and not for the counts.", "The d shell of Ca is wide enough to take in part of the neighbours' states, so its weight at the Fermi level can be too high."], "values": {"filled_shells": {"Al 3p": {"electrons_per_atom": 2.0, "centre_eV": -4.56, "lower_mark_eV": -9.2, "upper_mark_eV": -1.5}, "Si 3p": {"electrons_per_atom": 3.5, "centre_eV": -2.84, "lower_mark_eV": -5.6, "upper_mark_eV": -0.8}}, "states_at_the_fermi_level_per_eV_per_atom": 0.15, "mean_states_per_eV_per_atom_in_ranges_from_the_fermi_level": {"−1.5 to 0 eV": 0.31, "−0.3 to 0 eV": 0.14, "0 to 0.3 eV": 0.11, "0 to 1.5 eV": 0.31}, "shares_at_the_fermi_level_percent": {"Si 3p": 48, "Ca 3d": 18, "Al 3p": 14, "the rest": 20}, "states_at_the_fermi_level_per_eV_per_atom_of_its_element": {"Ca 3d": 0.14, "Al 3p": 0.05, "Si 3p": 0.18}}, "structure": {"cell": {"a": 4.141, "c": 14.238}, "sites": [["Ca", "2b", 0, 0, 0.25], ["Al", "4f", "1/3", "2/3", 0.065], ["Si", "4f", "1/3", "2/3", 0.6161]], "relaxed_in": "r²SCAN", "starting_structure": "a calculated one from the Alexandria database"}, "ground_state": {"method": "r²SCAN", "program": "our DFT code", "energy_above_hull_meV_per_atom": 35, "magnetic_order": "none"}, "notes_on_the_results": {"notes": ["Within 1.5 eV of the Fermi level the density of states, per eV and atom and averaged over about 0.1 eV, is highest (0.59) at +1.35 eV. Within 1.5 eV of the Fermi level it is lowest (0.11) at +0.20 eV.", "The remaining notes are on the crystal's structure and ground state.", "The crystal lies 35 meV per atom above another structure of this formula, a measured one (COD 1529999) in space group P-3m1."]}, "run_times": {"this_property": ["Our DFT code, r²SCAN single point with density of states, 2 runs (10 atoms, 300 k-points, 1,620-point k-mesh for the density of states): 8 s each on 16 vCPUs (AMD EPYC).", "Of these, the runs added for the analysis of the shells (methods run: r²SCAN) used 2.1 vCPU-minutes.", "Of these, the runs added for the analysis of the Fermi level (methods run: r²SCAN) used 2.1 vCPU-minutes.", "A calculation may also rest on runs that weren't added for it."]}}